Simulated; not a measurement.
{"formula": "Ti2Te3Se", "space_group": "Pm", "property": "surface energy and work function", "of": {"face": "(0 0 1)", "terminations": ["Te, with Se at 0.25 Å beneath it as cut", "2 Te, with 2 Ti at 1.76 Å beneath it as cut"]}, "method": {"name": "r²SCAN+rVV10 on a slab", "program": "dft", "known_error": "In our r²SCAN tests, work functions were 0.2 eV too low on average and up to 0.7 (37 faces of 16 crystals), and five elements' mean surface energies within 21% of measurement; compounds' are untested."}, "notes": ["The surface stress is rough: in our test on one face of a metal, it went from 0.8 to 1.9 N/m with the mesh and the thickness.", "Layers, chains or molecules can stay where the learned potential left them, with forces under the limit, so the outer atoms' moves are unsure.", "The cut breaks no bond between nearest neighbours.", "The slab's two sides differ, so its energy and stress are their means, and any pair of numbers is in the order of the terminations.", "The slab is bare and stoichiometric. A learned potential (PET-OMat) chose its cut and starting positions, from which r²SCAN+rVV10 relaxed it, with its middle held. A reconstruction may have been missed, and no other thickness was tried.", "The values leave out spin–orbit coupling."], "values": {"mean_surface_energy_J_per_m2": 0.18, "cleavage_energy_meV_per_A2": 22.3, "work_function_eV": [5.07, 5.04], "mean_tensile_surface_stress_averaged_over_directions_N_per_m": 0.1, "outer_atoms_move_out_from_slab_middle_A": [{"Te": 0.02}, {"Te": 0.0}]}, "structure": {"cell": {"a": 6.444, "b": 3.71, "c": 6.584, "beta": 90.28}, "sites": [["Ti", "1a", 0, 0, 0], ["Ti", "1b", 0.4832, 0.5, 0.9938], ["Te", "1a", 0.3224, 0, 0.7235], ["Te", "1a", 0.6597, 0, 0.2505], ["Te", "1b", 0.8233, 0.5, 0.7342], ["Se", "1b", 0.1592, 0.5, 0.2133]], "relaxed_in": "r²SCAN+rVV10", "starting_structure": "a calculated one from the Open Quantum Materials Database", "slab": {"atoms": 12, "thickness_A": 13.2, "surface_cell": {"a": 3.71, "b": 6.44, "gamma": 90.0}}}, "ground_state": {"method": "r²SCAN+rVV10", "program": "dft", "energy_above_hull_meV_per_atom": 6, "magnetic_order": "none"}, "run_times": {"this_property": ["The learned potential PET-OMat, first guess at the structure, which DFT may not use (6 atoms): 9 s on 4 vCPUs (AMD EPYC).", "The learned potential PET-OMat, screening and relaxations of candidate slabs (at most 112 atoms, 14 faces): 2.0 min on 16 vCPUs (AMD EPYC).", "r²SCAN+rVV10 relaxation in a fixed cell (12 atoms, 60 k-points, cell with vacuum, 4 steps): 16 s on 16 vCPUs (AMD EPYC).", "r²SCAN+rVV10 single point, 2 runs: 14 s (12 atoms, 135 k-points, cell with vacuum) and 41 s (6 atoms, 1,350 k-points) on 16 vCPUs.", "Together these used 52 vCPU-minutes."]}}